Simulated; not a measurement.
{"formula": "Y2(SO4)3", "space_group": "R-3c", "property": "surface energy and band edges", "of": {"face": "(0 0 0 1)", "termination": "Y, with 3 O at 0.24 Å beneath it as cut"}, "method": {"name": "r²SCAN on a slab, with HSE06 for the band edges that are marked so", "program": "dft", "known_error": "In our tests on ten faces, ionisation energies were on average 0.4 eV off in HSE06 and 0.8 in r²SCAN, and up to 1.1 and 1.7 too low (MgO), and seven faces' affinities 0.3 and 0.4 eV off on average, and up to 0.9 and 1.2; the surface energy is untested."}, "notes": ["The band edges are the crystal's own, and leave out the face's states in the gap.", "The cut breaks 8.2 Y–O (2.24 Å) bonds per nm², for the two new faces together.", "The slab is bare and stoichiometric. A learned potential (PET-OMat) chose its cut and starting positions, from which r²SCAN relaxed it, with its middle held. A reconstruction may have been missed.", "The remaining notes are on the crystal's structure and ground state.", "The gap in r²SCAN is typically 20 to 30% too narrow, by our tests."], "caution": "Some of these results are doubtful; see the notes after them.", "values": {"surface_energy_J_per_m2": 0.93, "ionisation_energy_eV": 7.5, "electron_affinity_eV": 0.92, "ionisation_energy_hse06_eV": 8.39, "electron_affinity_hse06_eV": 0.6, "gap_at_face_eV": 4.02, "filled_surface_states_above_valence_top_eV": 0.35, "empty_surface_states_below_conduction_bottom_eV": 2.21, "tensile_surface_stress_averaged_over_directions_N_per_m": 0.1, "outer_atoms_move_out_from_slab_middle_A": {"Y": -0.69}}, "structure": {"cell": {"a": 9.215, "c": 23.733}, "sites": [["Y", "12c", 0, 0, 0.1433], ["S", "18e", 0.2844, 0, 0.25], ["O", "36f", 0.0278, 0.207, 0.2], ["O", "36f", 0.0308, 0.2158, 0.908]], "relaxed_in": "r²SCAN", "starting_structure": "a calculated one from the Materials Cloud three-dimensional crystals database, as copied in the data set Massive Atomic Diversity", "slab": {"atoms": 102, "thickness_A": 23.7, "surface_cell": {"a": 9.22, "b": 9.22, "gamma": 120.0}}}, "ground_state": {"method": "r²SCAN", "program": "dft", "energy_above_hull_meV_per_atom": 0, "magnetic_order": "none"}, "notes_on_the_results": {"notes": ["The gap is wider than any in our tests, so the band edges may be off by more than in those."]}, "run_times": {"this_property": ["The learned potential PET-OMat, first guess at the structure, which DFT may not use (34 atoms): 13 s on 4 vCPUs (AMD EPYC).", "The learned potential PET-OMat, screening and relaxations of candidate slabs, 4 runs: from 4.1 min (at most 128 atoms, 1 face) to 16 min (at most 200 atoms, 5 faces) on 16 vCPUs (AMD EPYC), summing to 39 min.", "r²SCAN relaxation in a fixed cell (68 atoms, 4 k-points, cell with vacuum, 7 steps): 3.1 min on 4 vCPUs (Intel Xeon Platinum 8488C).", "r²SCAN single point, 2 runs: 46 s (34 atoms, 36 k-points) and 1.9 min (68 atoms, 9 k-points, cell with vacuum) on 4 vCPUs (Intel Xeon).", "r²SCAN relaxation in a fixed cell, 5 runs (4 k-points, cell with vacuum): from 28 s (68 atoms, 9 steps) to 2.4 min (170 atoms, 7 steps) on 16 vCPUs (AMD EPYC), summing to 6.1 min.", "r²SCAN single point, 8 runs (cell with vacuum): from 13 s (68 atoms, 4 k-points) to 99 s (170 atoms, 6 k-points) on 16 vCPUs (AMD EPYC), summing to 4.7 min.", "r²SCAN single point, 2 runs (34 atoms, 36 k-points): 29 to 32 s each on 4 vCPUs (AMD EPYC).", "r²SCAN single point with band energies, 3 runs (cell with vacuum): from 45 s (102 atoms, 9 k-points, bands at 6 k-points) to 3.2 min (170 atoms, 6 k-points, bands at 12 k-points) on 16 vCPUs (AMD EPYC), summing to 5.1 min.", "r²SCAN single point with band energies, 2 runs (34 atoms, bands at 1 k-point): 14 s (2×2×2 k-mesh) and 14 s (16 k-points) on 4 vCPUs (AMD EPYC).", "HSE06 single point with band energies (34 atoms, 2×2×2 k-mesh, bands at 2 k-points): 31 s on 16 vCPUs (AMD EPYC).", "HSE06 single point, 3 runs (cell with vacuum): from 53 s (68 atoms, 4 k-points) to 1.8 min (102 atoms, 2 k-points) on 16 vCPUs (AMD EPYC), summing to 4.4 min.", "Together these used 17 vCPU-hours.", "These runs were for 3 cuts of its faces together."]}}